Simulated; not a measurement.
{"formula": "Ba2YPuO6", "space_group": "C2/m", "property": "band gap", "method": {"name": "HSE06, without phonons or spin–orbit coupling", "program": "dft", "known_error": "We have no test on such magnets, and in our tests on four magnetic dioxides of actinides HSE06 missed the measured gap by 0.3 eV on average."}, "notes": ["Whether the gap is direct is judged in the zone of the magnetic cell, which is twice as large as the crystal's primitive cell and folds its bands.", "Spin–orbit coupling, which is left out, splits a partly filled f shell, and may change this gap markedly.", "The remaining notes are on the crystal's structure and ground state.", "A partly filled 5f shell has several states in r²SCAN, and a calculation can end in one that is up to 0.1 eV per atom above the lowest, with another gap and another ranking of the magnetic orders. An order of the 5f electrons can distort a crystal far more here than it really does: in our tests it strained a cubic one by 3.5%.", "r²SCAN puts the filled 5f levels of plutonium too high and the empty ones too low, so the real gap may be much wider than r²SCAN's, as it was by 1.5 to 2 eV in our tests of three dioxides.", "r²SCAN can choose the wrong magnetic order, or give one to a crystal that really has none."], "caution": "The crystal's structure or ground state is in some doubt; see the notes after the results.", "values": {"band_gap_eV": 3.11, "gap_type": "direct", "least_direct_gap_eV": 3.11, "band_gap_with_spin_orbit_eV": null}, "structure": {"cell": {"a": 10.597, "b": 6.119, "c": 6.168, "beta": 125.54}, "sites": [["Ba", "4i", 0.25, 0, 0.7442], ["Y", "2a", 0, 0, 0], ["Pu", "2d", 0, 0.5, 0.5], ["O", "4i", 0.2572, 0, 0.1891], ["O", "8j", 0.0372, 0.2557, 0.294]], "relaxed_in": "r²SCAN", "starting_structure": "a calculated one from the Alexandria database"}, "ground_state": {"method": "r²SCAN", "program": "dft", "energy_above_hull_meV_per_atom": 0, "band_gap_eV": 1.34, "band_gap_with_spin_orbit_eV": 1.36, "magnetic_order": "antiferromagnetic"}, "notes_on_the_results": {"notes": ["HSE06 with spin–orbit coupling isn't set up here for magnets. The change that the coupling makes in r²SCAN would leave a gap of 3.14 eV, but what it does to this partly filled shell there needn't hold in HSE06.", "The remaining notes are on the crystal's structure and ground state.", "The crystal's relaxation began in space group I4/m with 10 atoms in the primitive cell, and didn't keep that symmetry.", "The ground state's moments on plutonium are the spins alone, without the orbital moments that spin–orbit coupling brings. The real moments on plutonium, and their order, may be quite different, or they may vanish."]}, "run_times": {"this_property": ["HSE06 single point with band energies, with its SCF unconverged (20 atoms, 24 k-points, bands at 5 k-points, spin-polarised): 2.8 min on 16 vCPUs (Intel Xeon).", "HSE06 single point with band energies, 2 runs (20 atoms, 24 k-points, bands at 5 k-points, spin-polarised): 16 to 26 min each on 16 vCPUs (Intel Xeon).", "PBEsol+U single point, 2 runs (20 atoms, 12 k-points, spin-polarised): 22 s to 3.5 min each on 4 vCPUs (Intel Xeon).", "PBEsol+U search for the lowest filling of the orbitals (20 atoms, 12 k-points, spin-polarised, light settings): 2.5 min on 4 vCPUs (Intel Xeon).", "Together these used 12 vCPU-hours."]}}